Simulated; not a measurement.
{"formula": "Cs3ZnI5", "space_group": "Pnma", "property": "electric field gradients and quadrupole couplings", "method": {"name": "r²SCAN+rVV10", "program": "dft", "known_error": "In our tests on 74 crystals, 83 quadrupole couplings of various elements lay typically 10% from the measured ones, and within 25% four times in five, though small ones can be far off."}, "notes": ["The gradients are for atoms at rest. Vzz is the tensor's principal value of largest size. A coupling is the size of eQVzz/h, for the isotope's tabulated quadrupole moment Q (Stone, IAEA, INDC(NDS)-0833, 2021). A site's number counts its element's sites in the structure's order.", "Spin–orbit coupling is left out, which can move the gradients at and beside I. In our tests it moved some heavy elements' by next to nothing, and Bi's in Bi₂Se₃ by over half.", "The remaining notes are on the crystal's structure and ground state.", "The gap of a halide in r²SCAN+rVV10 is typically 25 to 35% too narrow, by our tests.", "With spin–orbit coupling a gap in r²SCAN+rVV10 is usually too narrow, so it needn't be nearer the real one than the gap without."], "caution": "The crystal's structure or ground state is in some doubt; see the notes after the results.", "structure": {"cell": {"a": 9.877, "b": 11.583, "c": 14.497}, "sites": [["Cs", "4c", 0.0843, 0.25, 0.0478], ["Cs", "8d", 0.0774, 0.0123, 0.3269], ["Zn", "4c", 0.1865, 0.25, 0.6055], ["I", "4c", 0.1374, 0.25, 0.7824], ["I", "4c", 0.325, 0.25, 0.2642], ["I", "4c", 0.4638, 0.25, 0.9923], ["I", "8d", 0.1904, 0.5588, 0.0625]], "relaxed_in": "r²SCAN+rVV10", "starting_structure": "a measured one from the Crystallography Open Database"}, "values": {"sites": {"Cs1": {"Vzz_1e21_V_per_m2": -2.53, "asymmetry": 0.49, "isotope": "133Cs", "quadrupole_coupling_size_MHz": 0.21, "highest_NQR_line_MHz": 0.044}, "Cs2": {"Vzz_1e21_V_per_m2": -3.2, "asymmetry": 0.24, "isotope": "133Cs", "quadrupole_coupling_size_MHz": 0.265, "highest_NQR_line_MHz": 0.056}, "Zn": {"Vzz_1e21_V_per_m2": 0.93, "asymmetry": 0.42, "isotope": "67Zn", "quadrupole_coupling_size_MHz": 2.76, "highest_NQR_line_MHz": 0.802}, "I1": {"Vzz_1e21_V_per_m2": 32.9, "asymmetry": 0.16, "Vzz_axis": "towards a neighbouring Zn", "isotope": "127I", "quadrupole_coupling_size_MHz": 548, "highest_NQR_line_MHz": 163}, "I2": {"Vzz_1e21_V_per_m2": -5.0, "asymmetry": 0.14, "Vzz_axis": "at 64° to its shortest bond (to Cs)", "isotope": "127I", "quadrupole_coupling_size_MHz": 83.1, "highest_NQR_line_MHz": 24.8}, "I3": {"Vzz_1e21_V_per_m2": 31.4, "asymmetry": 0.13, "Vzz_axis": "towards a neighbouring Zn", "isotope": "127I", "quadrupole_coupling_size_MHz": 523, "highest_NQR_line_MHz": 156}, "I4": {"Vzz_1e21_V_per_m2": 32.9, "asymmetry": 0.04, "Vzz_axis": "towards a neighbouring Zn", "isotope": "127I", "quadrupole_coupling_size_MHz": 547, "highest_NQR_line_MHz": 164}}}, "ground_state": {"method": "r²SCAN+rVV10", "program": "dft", "energy_above_hull_meV_per_atom": 0, "magnetic_order": "none"}, "notes_on_the_results": {"notes": ["By Löwdin's projections, I1's p orbital along the axis of Vzz holds 1.71 electrons, and the two across it 1.87 each on average; I3's p orbital along the axis of Vzz holds 1.72 electrons, and the two across it 1.85 each on average; I4's p orbital along the axis of Vzz holds 1.71 electrons, and the two across it 1.86 each on average. These counts move charge from anions to cations, so they compare only between sites with like neighbours, and to about 0.03 electron. In our tests an imbalance of under 0.2 electron followed the gradient poorly.", "The remaining notes are on the crystal's structure and ground state.", "Learned potentials relaxed some other structures of this formula and put them higher, and DFT didn't calculate them, so one may still be lower.", "The ground state's band edges weren't searched for again with spin–orbit coupling, so its gap with that may be too wide."]}, "run_times": {"this_property": ["r²SCAN+rVV10 single point with electric field gradients (36 atoms, 24 k-points): 38 s on 16 vCPUs (AMD EPYC).", "r²SCAN+rVV10 single point (36 atoms, 24 k-points): 81 s on 16 vCPUs (AMD EPYC).", "Together these used 32 vCPU-minutes."]}}